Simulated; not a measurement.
{"material": "rutile TiO₂ with 2 Sn for Ti in 8 formula units, with its cations in a quasi-random order, stress-free", "wanted": "its permittivity, soft modes and gap, as a capacitor's dielectric", "series": ["rutile TiO₂ with 2 M for Ti in 8 formula units, with its cations in a quasi-random order, stress-free: M changes", "rutile TiO₂ with n times 1 Sn for Ti, with its cations in a quasi-random order, stress-free: the share changes"], "method": "Plane-wave PAW DFT in VASP 6.6.1 (a patched build, r10), at 0 K and without spin, in a neutral periodic cell, Ti₆Sn₂O₁₆. It has a cutoff of 600 eV, mostly the GW potentials, a correction for Pulay stress, and 16 k-points, moved a quarter of a step off Γ. Its cations' order is the one in that cell whose pair correlations are nearest to a random alloy's. The learned potential PET-MAD searched for distortions from 34 shaken starts, and PBEsol relaxed its lowest 2 minima and went on from the lowest. As the cell repeats, its added Sn atoms form endless rows of sites under 4.7 Å apart. Each functional relaxed the atoms and the lattice itself, and went on downhill wherever a vibration at Γ was unstable, alone or with a strain, whose stiffness was taken from the learned potential. So only distortions with this cell's period were tried. Force constants are by central differences: along all 69 directions in PBEsol, and along the soft and polar ones (14 in r²SCAN+rVV10 and 16 in the LDA) in the others, with PBEsol's between the rest. Optical permittivities and Born charges are by perturbation theory, which VASP doesn't have for meta-GGAs. So each permittivity that is labelled r²SCAN+rVV10 has that functional's structure and forces, but PBEsol's optical part and Born charges on that structure. For fields of 1 MV/cm, the atoms are relaxed at fixed strain under the field's forces on their zero-field Born charges, with the symmetry that the field leaves. Gaps are on a finer mesh through Γ. A hybrid's is for the r²SCAN+rVV10 structure, as PBEsol's gap there plus the hybrid's change from it on a coarse mesh. The dielectric-dependent hybrid is PBE0 with its share of exact exchange set to 1 over PBEsol's mean optical permittivity there.", "definitions": "Permittivities are relative and at fixed strain, for one domain with classical ions at 0 K, and have no part from moving walls, hopping defects or carriers. a, b and c are the conventional axes of the ideal rutile structure, as this cell deforms them. Where it shears them, values along a, b and c are along the three perpendicular directions that lie nearest to them. A mean is a third of the trace. A numerical range is for every force constant being 0.1 eV/Å² stiffer or softer, and a permittivity is given as over a value where a direction that carries a dipole is too flat to resolve. The permittivity between two fields is the change in electric displacement over the change in field, each applied to the relaxed cell. An axis's soft mode is the lowest transverse vibration that gives at least a tenth of the ions' permittivity along it, or else the one that gives most. Where several give about a tenth, a slight change in the forces can change which that is. A negative frequency is an imaginary one. A polar distortion is one that allows a polarisation which the ions on their ideal sites wouldn't, and may be only a dopant's off-centring. Shifts are from the nearest ideal sites, less the anions' mean shift. Their polarisation has no part from the electrons, and includes that of the atoms that move around a dopant or vacancy, which isn't ferroelectricity. Space groups hold within 0.012 Å, and coordinations are Hoppe's effective ones. A cell's framework is the bonds of the cations on Ti's sites, up to 1.3 times each one's mean length. The cell counts as its phase while it keeps most of the ideal framework's bonds, gains few others, and keeps roughly its shape, so it may be tilted, distorted, or rebuilt around a dopant.", "known_errors": ["Against measurements, where the first method is judged by marks that were set beforehand. In these checks alone, a cell with any polar distortion counts as having a 1/ε of 0, since none of the measured crystals is ferroelectric.", "1/ε of rutile, anatase, SnO₂ and GeO₂ at room temperature, in r²SCAN+rVV10, PBEsol and the LDA: 7 values are off by a mean 27%, 31% and 21%, or with signs −23%, −31% and −19% (mark 20%). That misses.", "1/ε of rutile, titanates and BaZrO₃ under 50 K, in r²SCAN+rVV10, PBEsol and the LDA: 6 values are off by a mean 32%, 49% and 31%, or with signs −27%, −49% and −2.7% (mark 20%). That misses.", "1/ε between undoped oxides or their axes, in r²SCAN+rVV10, PBEsol and the LDA: 20 changes are off by 23%, 24% and 26% of their mean size (mark 50%); the sign is right in 20, 20 and 20 of 20 (mark 80%). That passes. Scored again afterwards, with each polar cell's own permittivity: 20 changes are off by 24%, 26% and 26% of their mean size; the sign is right in 20, 19 and 20 of 20.", "1/ε with doping or alloying, in rutile, perovskites and MgO, where Al in rutile has only a sign, in r²SCAN+rVV10, PBEsol and the LDA: 7 changes are off by 132%, 122% and 136% of their mean size (mark 50%); the sign is right in 8, 5 and 7 of 10 (mark 80%). That misses. Scored again afterwards, with each polar cell's own permittivity: 7 changes are off by 62%, 72% and 63% of their mean size; the sign is right in 8, 6 and 7 of 10.", "SrTiO₃'s permittivity between ±1 MV/cm at room temperature, from a fit that is probably extrapolated, and which of two directions in rutile a field lowers more, in r²SCAN+rVV10, PBEsol and the LDA: 1 value is off by 39%, 54% and 17%, or with signs 39%, 54% and 17% (mark 30%); the sign is right in 1, 1 and 1 of 1 (mark 100%). That misses.", "Undoped oxides' soft modes at room temperature, in r²SCAN+rVV10, PBEsol and the LDA: 11 values are off by a mean 17%, 27% and 15%, or with signs −14%, −27% and −9% (mark 15%). That misses.", "Undoped oxides' lattice constants at room temperature, in r²SCAN+rVV10, PBEsol and the LDA: 12 values are off by a mean 0.2%, 0.3% and 1.2%, or with signs −0.2%, −0.3% and −1.2% (mark 0.5%). That passes.", "Undoped oxides' optical permittivity, which for the first method is PBEsol's on its structure, in r²SCAN+rVV10, PBEsol and the LDA: 7 values are off by a mean 15%, 16% and 15%, or with signs 15%, 16% and 15% (mark 10%). That misses.", "Undoped oxides' gaps, mostly optical ones, in HSE06, the dielectric-dependent hybrid, r²SCAN+rVV10, PBEsol and the LDA: 18 values are off by a mean 8%, 6%, 29%, 42% and 40%, or with signs −2.6%, 3.0%, −29%, −42% and −40% (mark 10%); 11 changes are off by 38%, 20%, 38%, 48% and 43% of their mean size (mark 50%); the sign is right in 10, 11, 10, 9 and 10 of 11 (mark 80%). That passes.", "Undoped rutile TiO₂ is much too soft here. Its permittivity in r²SCAN+rVV10 is about 270 along a and 440 along c, against a measured 90 and 167 at room temperature, and 115 and 251 at 4 K (Samara and Peercy). So it probably turns polar too readily with strain or dopants. In PBEsol even the stress-free crystal distorts, by its vibration at (½, ½, ¼), which the real one doesn't.", "A ferroelectric cell's permittivity is that of one frozen domain. So a dopant or strain that makes it more polar can lower it here, and yet raise it at room temperature, by bringing the Curie point nearer. No such permittivity has a check against measurements.", "A finer k-mesh moved a soft mode's force constant by up to 0.1 eV/Å² in rutile, anatase and SrTiO₃, which is about 3% of a permittivity of 100, and 30% of one of 1,000. Equivalent axes can differ by as much. Four cases were repeated whole on finer meshes, which moved their gaps by under 1%.", "In the first 63 repeats in Quantum ESPRESSO, with other potentials, PBEsol's 1/ε differed by a median 3%. Soft crystals differed more: KTaO₃'s permittivity was about 330 here and 2,500 there, and BaO's 109 and 75.", "A doped cell is one arrangement, and not an average over them. So the arrangement, and the cell's shape, can decide the sign of a change, and of a trend with the share.", "The learned potential slightly favours polar forms. Of the first 135 cells that were searched again from another seed, two ended lower, by 1 and 4 meV per formula unit. "], "doubts": ["Some of these results are doubtful; see the notes after them."], "static_permittivity_along_a_b_c": {"r²SCAN+rVV10": [158, 180, 63.9], "PBEsol": [124, 141, 67.2], "LDA": [197, 212, 63.8]}, "mean_static_permittivity": {"r²SCAN+rVV10": 134, "PBEsol": 111, "LDA": 157}, "principal_static_permittivities": {"r²SCAN+rVV10": [59.8, 102, 241], "PBEsol": [58.9, 83.6, 190], "LDA": [61.3, 157, 254]}, "optical_permittivity_along_a_b_c": {"PBEsol on the r²SCAN+rVV10 structure": [6.37, 6.35, 7.41], "PBEsol": [6.25, 6.24, 7.35], "LDA": [6.42, 6.41, 7.43]}, "along b (the most polarisable axis in PBEsol)": {"static_permittivity's_numerical_range": {"r²SCAN+rVV10": [155, 226], "PBEsol": [123, 174], "LDA": [183, 256]}, "permittivity_between_fields_of_±1_MV_per_cm": {"r²SCAN+rVV10": 223, "PBEsol": 251, "LDA": 195}, "polarisation_gained_in_each_field_uC_per_cm2": {"r²SCAN+rVV10": [9.1, 30.15], "PBEsol": [7.99, 36.27], "LDA": [10.41, 23.94]}, "energy_stored_in_each_field_J_per_cm3": {"r²SCAN+rVV10": [3.94, 3.92], "PBEsol": [3.6, 3.78], "LDA": [4.42, 4.52]}}, "soft_mode_along_a_b_c_per_cm": {"r²SCAN+rVV10": [42, 42, 255], "PBEsol": [42, 42, 183], "LDA": [51, 47, 252]}, "its_share_of_the_ions'_permittivity": {"r²SCAN+rVV10": [0.36, 0.44, 0.44], "PBEsol": [0.42, 0.43, 0.16], "LDA": [0.19, 0.27, 0.37]}, "the_cell's_lowest_and_highest_optical_vibration_per_cm": {"PBEsol": [42, 780]}, "gap_eV": {"r²SCAN+rVV10": 2.29, "PBEsol": 1.88, "LDA": 1.82, "HSE06": 3.52, "dielectric-dependent hybrid": 3.29}, "dielectric-dependent_hybrid's_share_of_exact_exchange": 0.149, "space_group": {"r²SCAN+rVV10": "P1, with a polar distortion", "PBEsol": "P1, with a polar distortion", "LDA": "P1, with a polar distortion"}, "a_b_c_A": {"r²SCAN+rVV10": [4.63, 4.632, 3.017], "PBEsol": [4.644, 4.647, 3.011], "LDA": [4.6, 4.6, 2.99]}, "angles_deg": {"r²SCAN+rVV10": [90.0, 90.0, 90.0], "PBEsol": [90.0, 90.0, 90.0], "LDA": [90.0, 90.0, 90.0]}, "volume_per_formula_unit_A3": {"r²SCAN+rVV10": 32.34, "PBEsol": 32.49, "LDA": 31.63}, "mean_polar_shift_of_Ti_along_a_b_c_A": {"r²SCAN+rVV10": [0.005, 0.047, 0.009], "PBEsol": [0.01, 0.067, 0.01], "LDA": [-0.001, 0.03, 0.013]}, "polarisation_of_the_ions'_shifts_by_formal_charges_uC_per_cm2": {"r²SCAN+rVV10": 6.9, "PBEsol": 9.6, "LDA": 4.6}, "what_explains_them_in_r²SCAN+rVV10": {"by_element": {"Ti": {"mean_bond_A": 1.958, "shortest_bond_A": 1.898, "coordination": 5.9, "largest_shift_A": 0.12, "mean_PBEsol_born_charge_along_a_b_c_e": [5.97, 5.96, 7.11]}, "Sn": {"mean_bond_A": 2.045, "shortest_bond_A": 2.01, "coordination": 6.0, "largest_shift_A": 0.02, "mean_PBEsol_born_charge_along_a_b_c_e": [4.52, 4.52, 5.29]}, "O": {"largest_shift_A": 0.11, "mean_PBEsol_born_charge_along_a_b_c_e": [-2.8, -2.8, -3.33]}}, "framework's_bonds": {"ideal": 48, "lost": 0, "new": 0}, "valence_edge": {"over_the_mean_potential_at_the_oxygen_cores_eV": 122.75, "elements'_shares": {"O": 0.99}}, "conduction_edge": {"over_the_mean_potential_at_the_oxygen_cores_eV": 125.05, "elements'_shares": {"Ti": 0.86, "O": 0.08, "Sn": 0.05}}}, "changes": {"from": "rutile TiO₂, stress-free", "1000 over the mean static permittivity": {"r²SCAN+rVV10": 4.3, "PBEsol": 6.9, "LDA": 2.3, "methods_agree_on_the_sign": "yes"}, "the permittivity between fields of ±1 MV/cm along the most polarisable axis": {"r²SCAN+rVV10": -81.0, "PBEsol": -164.0, "LDA": -77.0, "methods_agree_on_the_sign": "yes"}, "the gap, in eV": {"r²SCAN+rVV10": 0.08, "PBEsol": 0.01, "LDA": -0.02, "HSE06": 0.12, "dielectric-dependent hybrid": 0.29, "methods_agree_on_the_sign": "too close to tell"}}, "r²SCAN+rVV10_structure": {"cell_A": [[4.63, 4.631, 0.0], [4.63, -4.632, 0.0], [-4.63, 0.0, -6.033]], "fractional_positions": {"Ti": "0.3898 0.8829 0.7563; 0.8646 0.3565 0.7357; 0.2462 0.2535 0.4953; 0.6262 0.1180 0.2492; 0.0090 0.9964 0.9964; 0.7613 0.7430 0.5100", "Sn": "0.1248 0.6286 0.2526; 0.4969 0.5006 0.9985", "O": "0.3659 0.1676 0.7348; 0.3659 0.5694 0.7342; 0.0532 0.7566 0.5120; 0.4564 0.7574 0.5124; 0.1232 0.3141 0.2485; 0.1229 0.9381 0.2485; 0.1846 0.4951 0.9874; 0.8762 0.0713 0.7542; 0.8768 0.6844 0.7554; 0.5543 0.2508 0.5007; 0.9432 0.2511 0.5007; 0.6297 0.4324 0.2628; 0.3067 0.0020 0.0022; 0.6934 0.0026 0.0026; 0.6299 0.8330 0.2624; 0.7989 0.4947 0.9872"}}, "notes_on_the_results": {"doubts": ["The functionals differ more than twofold on the polarisation of its ions' shifts, so their static permittivities are for different states.", "In r²SCAN+rVV10, PBEsol and the LDA a field of 1 MV/cm seems to switch the cell to another polarisation or form, which may even lie slightly lower, so the permittivity between the fields includes that jump, and may not be reversible.", "In r²SCAN+rVV10, PBEsol and the LDA the cell is polar, so its permittivity may be a frozen ferroelectric's, and far from that at room temperature."]}, "run_times": ["a search with the learned potential PET-MAD, 6 runs (24 atoms): 48 to 104 s each on 16 vCPUs (AMD EPYC, Intel Xeon).", "PBEsol relaxation in VASP, 15 runs (24 atoms): 96 to 585 s each on 16 vCPUs (AMD EPYC, Intel Xeon).", "PBEsol forces on displaced atoms in VASP, 23 runs (24 atoms): 512 to 1,516 s each on 16 vCPUs (AMD EPYC, Intel Xeon).", "r²SCAN+rVV10 relaxation in VASP, 8 runs (24 atoms): 285 to 1,492 s each on 16 vCPUs (AMD EPYC, Intel Xeon).", "PBEsol permittivity and Born charges by perturbation theory in VASP, 5 runs (24 atoms): 1,109 to 1,533 s each on 16 vCPUs (AMD EPYC).", "r²SCAN+rVV10 forces on displaced atoms in VASP, 15 runs (24 atoms): 644 to 1,316 s each on 16 vCPUs (AMD EPYC, Intel Xeon).", "r²SCAN+rVV10 relaxation under constant forces in VASP, 7 runs (24 atoms): 1,211 to 1,851 s each on 16 vCPUs (AMD EPYC).", "r²SCAN+rVV10 levels on a fine mesh in VASP (24 atoms): 550 s on 16 vCPUs (AMD EPYC).", "PBEsol relaxation under constant forces in VASP, 4 runs (24 atoms): 245 to 1,280 s each on 16 vCPUs (AMD EPYC).", "PBEsol levels on a fine mesh in VASP, 7 runs (24 atoms): 153 to 405 s each on 16 vCPUs (AMD EPYC, Intel Xeon).", "LDA relaxation in VASP, 6 runs (24 atoms): 78 to 877 s each on 16 vCPUs (AMD EPYC).", "LDA forces on displaced atoms in VASP, 7 runs (24 atoms): 269 to 1,307 s each on 16 vCPUs (AMD EPYC, Intel Xeon).", "LDA permittivity and Born charges by perturbation theory in VASP (24 atoms): 1,128 s on 16 vCPUs (Intel Xeon).", "LDA relaxation under constant forces in VASP, 2 runs (24 atoms): 560 to 901 s each on 16 vCPUs (AMD EPYC).", "LDA levels on a fine mesh in VASP (24 atoms): 183 s on 16 vCPUs (Intel Xeon).", "HSE06 single point in VASP, 6 runs (24 atoms): 588 to 780 s each on 32 vCPUs (AMD EPYC, Intel Xeon).", "dielectric-dependent hybrid single point in VASP (24 atoms): 491 s on 32 vCPUs (AMD EPYC)."]}